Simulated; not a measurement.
{"formula": "Pd3SnSb", "space_group": "Cm", "property": "Bader charges", "method": {"name": "r²SCAN, with Bader's analysis of the density", "program": "our DFT code", "known_error": "In our tests on over 100 crystals, our DFT code's and VASP's mean charges of an element differed by 0.01 e in the median, and by about 0.3 e at most, in perchlorates, where our DFT code's match a calculation with all the electrons."}, "notes": ["Sites are numbered by element in the order of the structure's list, and are given only where an element's atoms differ by 0.05 e or more.", "A Bader charge is not an oxidation state: in a salt it's usually smaller, and in an alloy it also counts how the atoms share the space.", "Our own script averages the atoms' charges, and gives any maximum of the density on a bond between two like atoms of a non-metal or metalloid to those atoms.", "Electrons between the atoms, as in an electride, count as an atom's unless the density has a maximum there.", "The values leave out spin–orbit coupling."], "values": {"mean_charges_e": {"Pd": -0.39, "Sn": 0.76, "Sb": 0.41}, "charges_of_unlike_sites_e": {"Pd1": -0.37, "Pd2": -0.33, "Pd3": -0.47}, "mean_basin_volumes_Å3": {"Pd": 18.1, "Sn": 18.3, "Sb": 22.9}}, "structure": {"cell": {"a": 7.982, "b": 4.318, "c": 5.571, "beta": 95.25}, "sites": [["Pd", "2a", 0, 0, 0], ["Pd", "2a", 0.077, 0, 0.5218], ["Pd", "2a", 0.3658, 0, 0.2545], ["Sn", "2a", 0.6905, 0, 0.2371], ["Sb", "2a", 0.3901, 0, 0.7423]], "relaxed_in": "r²SCAN", "starting_structure": "a calculated one from the Alexandria database"}, "ground_state": {"method": "r²SCAN", "program": "our DFT code", "energy_above_hull_meV_per_atom": 78, "magnetic_order": "none"}, "run_times": {"this_property": ["Our DFT code, r²SCAN single point with Bader charges (5 atoms, 972 k-points): 46 s on 4 vCPUs (AMD EPYC)."]}}